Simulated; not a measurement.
{"formula": "In2ZrI6", "space_group": "R-3", "property": "one free layer's structure and bands, and the energy to peel it off the crystal", "method": {"name": "r²SCAN+rVV10, with HSE06 for the gap that is marked so", "program": "dft", "known_error": "In our tests its exfoliation energies lay within the wide scatter of measurements for three crystals and 35% under the one measurement for a fourth, the gaps of 11 monolayers were on average a fifth narrower than tunnelling spectra give on a substrate (which itself narrows them), and the ionisation energies of three dichalcogenides were within 0.15 eV of the usual values on a substrate, so that with the narrow gaps their affinities came out 0.4 to 0.6 eV too large, while wide-gap BN's ionisation energy was 1.5 eV too small. Those tests were all without HSE06."}, "notes": ["The layer's other figures leave out spin–orbit coupling.", "The shortest contact between the crystal's layers is I–I.", "The layer was relaxed with about 14 Å of vacuum between its images, keeping its symmetry, and wasn't tested for distortions or unstable vibrations. Its cell is converged to about 0.3% by its stress, with any steps made between relaxations in fixed cells.", "The space group and the ground state are the bulk crystal's, as are the sizes of the errors in the later notes, though their warnings about the method hold for the layer too.", "The remaining notes are on the crystal's structure and ground state.", "The gap of a halide in r²SCAN+rVV10 is typically 25 to 35% too narrow, by our tests."], "caution": "Some of these results are doubtful; see the notes after them.", "values": {"exfoliation_energy_meV_per_Å2": 12.6, "exfoliation_energy_meV_per_atom": 79, "layer_band_gap_eV": 1.55, "layer_gap_is_direct": null, "layer_least_direct_gap_eV": 1.6, "layer_least_direct_gap_at": "M", "layer_band_gap_hse06_eV": 1.99, "layer_band_gap_with_spin_orbit_eV": 1.49, "layer_ionisation_energy_eV": 5.69, "layer_electron_affinity_eV": 4.14, "layer_magnetic_order": "none", "layer_thickness_between_outermost_nuclei_Å": 3.33, "layer_strain_when_freed_percent": -0.3, "layer_spacing_in_the_crystal_Å": 6.43, "shortest_contact_between_layers_Å": 4.03}, "structure": {"free_layer": {"layer_group_in_its_standard_setting": "p-3", "cell": {"a": 8.01, "b": 8.01, "gamma": 120.0}, "columns": ["element", "x", "y", "height_Å"], "atoms": [["In", 0.3333, 0.6667, -0.538], ["In", 0.6667, 0.3333, 0.538], ["Zr", 0.0, 0.0, 0.0], ["I", 0.3215, 0.25, -1.663], ["I", 0.75, 0.0714, -1.663], ["I", 0.9286, 0.6785, -1.663], ["I", 0.0714, 0.3215, 1.663], ["I", 0.25, 0.9286, 1.663], ["I", 0.6785, 0.75, 1.663]], "relaxed_in": "r²SCAN+rVV10"}, "bulk_crystal": {"cell": {"a": 8.038, "c": 19.297}, "sites": [["In", "6c", 0, 0, 0.3015], ["Zr", "3a", 0, 0, 0], ["I", "18f", 0.0664, 0.3195, 0.0853]], "relaxed_in": "r²SCAN+rVV10", "starting_structure": "a calculated one, made by putting other elements into a structure from the Materials Project or the Crystallography Open Database and relaxing it with the learned potential PET-OMat"}}, "ground_state": {"method": "r²SCAN+rVV10", "program": "dft", "energy_above_hull_meV_per_atom": 11, "magnetic_order": "none"}, "notes_on_the_results": {"notes": ["The layer's gap comes out indirect, with its valence top at M and its conduction bottom at Γ, but by under 0.1 eV, too little for the method to settle.", "In HSE06, by the DFT code, at the same positions and without spin–orbit coupling, the layer's gap is 1.99 eV, direct or nearly so. The crystal's gap in HSE06 is 1.97 eV.", "In the DFT code's r²SCAN+rVV10, the layer's gap is 1.49 eV with spin–orbit coupling and 1.55 eV without.", "The remaining notes are on the crystal's structure and ground state.", "The crystal's relaxation moved far from the starting structure.", "The crystal lies 11 meV per atom above another structure of this formula, one from Alexandria in space group P2_1/c."]}, "run_times": {"this_property": ["r²SCAN+rVV10 single point, 13 runs (9 atoms): from 9 s (45 k-points) to 20 s (9 k-points, cell with vacuum) on 4 vCPUs, summing to 3.1 min.", "r²SCAN+rVV10 relaxation in a fixed cell, 3 runs (9 atoms, 9 k-points, cell with vacuum): from 31 s (4 steps) to 38 s (6 steps) on 4 vCPUs (Intel Xeon), summing to 1.7 min.", "r²SCAN+rVV10 single point with band energies, 4 runs (9 atoms, 9 k-points, cell with vacuum): from 20 s (bands at 42 k-points) to 41 s (bands at 88 k-points) on 16 vCPUs (Intel Xeon), summing to 1.9 min.", "HSE06 single point with band energies (9 atoms, 9 k-points, bands at 4 k-points, cell with vacuum): 52 s on 32 vCPUs (Intel Xeon).", "HSE06 single point with band energies (9 atoms, 3×3×3 k-mesh, bands at 5 k-points): 17 s on 16 vCPUs (AMD EPYC).", "r²SCAN+rVV10+SOC single point with band energies (9 atoms, 9 k-points, bands at 8 k-points, cell with vacuum): 27 s on 16 vCPUs (Intel Xeon).", "Together these used 90 vCPU-minutes."]}}